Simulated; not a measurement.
{"formula": "Gd5Ge3C", "space_group": "P6_3/mcm", "property": "altermagnetism and spin splitting", "method": {"name": "r²SCAN", "program": "dft", "known_error": "Its classing of a given order agreed with a second analysis for all 137 antiferromagnets in our tests, so it is as sure as the calculated order and structure."}, "notes": ["The remaining notes are on the crystal's structure and ground state.", "r²SCAN can choose the wrong magnetic order in a metal."], "caution": "The crystal's structure or ground state is in some doubt; see the notes after the results.", "values": {"is_altermagnet": false, "largest_spin_moment_within_a_sphere_μB": 7.21, "best_other_order_less_best_altermagnet_meV_per_magnetic_atom": -24}, "structure": {"cell": {"a": 8.622, "c": 6.506}, "sites": [["Gd", "4d", "1/3", "2/3", 0], ["Gd", "6g", 0.2209, 0, 0.25], ["Ge", "6g", 0.5892, 0, 0.25], ["C", "2b", 0, 0, 0]], "relaxed_in": "r²SCAN", "starting_structure": "a calculated one from the Open Quantum Materials Database"}, "ground_state": {"method": "r²SCAN", "program": "dft", "energy_above_hull_meV_per_atom": 39, "magnetic_order": "antiferromagnetic"}, "notes_on_the_results": {"notes": ["In the calculated order, spins are parallel out to 3.77 Å, and opposed in 1/3 of the Gd1–Gd2 pairs at 3.83 Å and in 2/3 of the Gd1–Gd1 pairs at 4.98 Å. An element's sites are numbered as they come in the structure. The real crystal's pattern can be another.", "It isn't an altermagnet, since a translation takes one spin's atoms to the other's, which makes the two spins' bands the same at every k-point. Of the orders that were searched, the best altermagnet lies 24 meV per Gd higher. That compares the best order of each sort on the structure and k-points of the search's rougher runs, and so leaves out what each gains by relaxing.", "The remaining notes are on the crystal's structure and ground state.", "In its magnetic order, a distortion strains the crystal by up to 0.3% and shifts atoms by up to 0.04 Å, which is averaged out in the structure that is given."]}}